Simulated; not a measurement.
{"formula": "AgCuAs2Se4", "space_group": "Fmm2", "property": "plasma frequency and Fermi velocity", "method": {"name": "r²SCAN+rVV10", "program": "The DFT code and BoltzTraP2 26.3.1", "known_error": "In our tests on 28 metals, its plasma frequencies missed the measured ones by 13% in the median and were mostly too high, most of all in the magnets Fe and FeSn, at 1.7 and 2.6 times the measured."}, "notes": ["BoltzTraP2 interpolated the bands from 4291 irreducible k-points. The sums over the Fermi surface are at 300 K, without spin–orbit coupling. The plasma frequency is Drude's, unscreened. All electrons are taken to have one mean free path λ, which isn't calculated. Correlations that make electrons heavier are left out.", "The remaining notes are on the crystal's structure and ground state.", "r²SCAN+rVV10 puts Cu's and Ag's filled d levels too high, so such a compound's gap is typically 0.6 to 1.1 eV too narrow, and can close."], "caution": "The crystal's structure or ground state is in some doubt; see the notes after the results.", "values": {"plasma_frequency_eV": 2.51, "rms_fermi_velocity_1e5_m_per_s": 5.08, "resistivity_times_mean_free_path_1e-16_ohm_m2": 44.3, "lowest_plasma_frequency_eV": 1.22, "highest_plasma_frequency_eV": 3.32, "resistivity_times_mean_free_path_along_best_axis_1e-16_ohm_m2": 27.3, "resistivity_times_mean_free_path_along_worst_axis_1e-16_ohm_m2": 146}, "structure": {"cell": {"a": 7.817, "b": 10.579, "c": 7.977}, "sites": [["Ag", "4a", 0, 0, 0], ["Cu", "4a", 0, 0, 0.5183], ["As", "8b", 0.25, 0.25, 0.2434], ["Se", "8c", 0, 0.2274, 0.4441], ["Se", "8d", 0.2361, 0, 0.7164]], "relaxed_in": "r²SCAN+rVV10", "starting_structure": "a calculated one from the Alexandria database"}, "ground_state": {"method": "r²SCAN+rVV10", "program": "dft", "energy_above_hull_meV_per_atom": 105, "magnetic_order": "none"}, "notes_on_the_results": {"notes": ["The plasma frequency is 3.32 eV along b, 2.53 along a and 1.22 along c, with a root mean square of 2.51. On their own k-mesh, these sums have 0.19 states per eV and atom at the Fermi level.", "The resistivity times λ is 27.3 × 10⁻¹⁶ Ω m² along b, 41.3 along a and 146 along c, with a harmonic mean of 44.3.", "The remaining notes are on the crystal's structure and ground state.", "The crystal's relaxation moved far from the starting structure."]}, "run_times": {"this_property": ["r²SCAN+rVV10 single point with band energies, 11 runs (8 atoms, 245 k-points): from 13 s (bands at 86 k-points) to 75 s (bands at 1,586 k-points) on 16 vCPUs (AMD EPYC), summing to 6.3 min.", "BoltzTraP2, band interpolation and Boltzmann transport, 4 runs (8 atoms, 6 bands): from 5 s (86 irreducible k-points) to 14 s (1,586 irreducible k-points) on 4 vCPUs, summing to 32 s.", "BoltzTraP2, band interpolation and Boltzmann transport (8 atoms, 6 bands, 4,291 irreducible k-points): 54 s on 32 vCPUs (AMD EPYC).", "Together these used 2.2 vCPU-hours."]}}